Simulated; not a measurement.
{"formula": "KMnF3", "space_group": "Pm-3m", "property": "relaxed structure and ground state", "method": {"name": "r²SCAN", "program": "dft", "in_general": "The crystal is relaxed with density functional theory in a plane-wave PAW code, using r²SCAN, a meta-GGA functional, with spin. DFT starts from a learned potential's guess (PET-MAD or PET-OMat) where that lies near the starting structure, and from the starting structure too where the guess goes far. A few collinear magnetic orders are tried wherever a moment survives, and the relaxation keeps the starting symmetry unless such an order lowers it. All this is at 0 K, for perfectly ordered crystals, without zero-point energy, spin–orbit coupling, a Hubbard U or long-range dispersion forces."}, "values": {"volume_Å3_per_atom": 14.67, "density_g_per_cm3": 3.42, "formation_energy_eV_per_atom": -2.999, "cohesive_energy_eV_per_atom": 4.34, "band_gap_eV": 3.32, "least_direct_gap_eV": 3.44, "magnetic_order": "antiferromagnetic", "net_spin_moment_μB_per_formula_unit": 0.0, "largest_atomic_spin_moment_μB": 4.19}, "structure": {"cell": {"a": 4.186}, "sites": [["K", "1a", 0, 0, 0], ["Mn", "1b", 0.5, 0.5, 0.5], ["F", "3c", 0, 0.5, 0.5]], "relaxed_in": "r²SCAN", "starting_structure": "a measured one from the Crystallography Open Database", "before_relaxation": {"space_group": "Pm-3m", "cell": {"a": 4.189}, "sites": [["K", "1a", 0, 0, 0], ["Mn", "1b", 0.5, 0.5, 0.5], ["F", "3c", 0, 0.5, 0.5]]}}, "measured": ["Measured at 298 K: a = 4.189 Å (Ivanov et al., Acta Crystallographica B, 2004; COD 2102562). The relaxed volume is 0.2% smaller."], "notes_on_the_results": {"notes": ["Relaxed KMnF₃: space group Pm-3m, 5 atoms in the primitive cell, 14.67 Å³ per atom, 3.42 g/cm³", "Neighbours: K has 12 F at 2.96 Å [KF₁₂ cuboctahedron]. Mn has 6 F at 2.09 Å [MnF₆ octahedron]. F has 2 Mn at 2.09 Å (180° apart) and 4 K at 2.96 Å. The shortest K–Mn distance is 3.63 Å.", "Formation energy: −2.999 eV per atom, from bcc K (space group Im-3m), antiferromagnetic δ-Mn (space group Im-3m, lower in r²SCAN than its usual form) and F₂ molecules.", "Magnetism: antiferromagnetic, with no net moment. Spins are opposed in all of the Mn–Mn pairs at 4.19 Å and in none at 5.92 Å. The spins form alternating (111) layers, 2.4 Å apart. The pairs that F bridges at over 140° are Mn–F–Mn at 4.19 Å (180°), all opposed. The moments within atomic spheres, whose radii are about 0.4 of each atom's shortest bond and so grow with it, are Mn ±4.19 μB.", "This is the lowest state found from four collinear starts. On the structure relaxed from parallel spins, rougher runs with fewer k-points give the states these energies in meV per Mn, by the share of Mn–Mn pairs that are opposed: this order (all at 4.19 Å), −52; 2/3 at 4.19 Å, −36; 1/3 at 4.19 Å, −18.7; parallel, 0. With the full k-points, and relaxed only where that promised a gain, this state lies 52 meV per Mn below parallel spins. Relaxing this order promised next to no gain, so its structure is the one to which the parallel start relaxed.", "Band gap (r²SCAN): 3.32 eV, indirect. The least direct gap is 3.44 eV. That is in the zone of the magnetic cell, which is twice as large as the crystal's primitive cell and folds its bands."]}, "run_times": {"this_calculation": ["r²SCAN single point, 9 runs (spin-polarised): from 4 s (5 atoms, 128 k-points) to 20 s (10 atoms, 64 k-points, light settings) on 4 vCPUs, summing to 94 s.", "r²SCAN relaxation (5 atoms, 128 k-points, spin-polarised, 5 steps): 6 s on 4 vCPUs (AMD EPYC).", "r²SCAN single point with band energies, 2 runs (10 atoms, 7×7×7 k-mesh, spin-polarised): 6 s (bands at 12 k-points) and 9 s (bands at 33 k-points) on 4 vCPUs (AMD EPYC).", "Together these used 7.7 vCPU-minutes."]}}